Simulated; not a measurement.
{"title": "an adsorbed NbBr taking Br from the terrace, and leaving as NbBr₂, on Nb(110) with 1 Br on the cell's terrace", "sort": "a metal adatom's uptake of a ligand, and its desorption", "process": "chemical etching, by neutral molecules or atoms in a vacuum, with no ions, light or solvent", "equation": "*NbBr + *Br → NbBr₂(g)", "notation": "A star marks an atom or group that is bound to the metal, and (g) one molecule in the gas. The adatom is written with every ligand that touches it, whether or not that also touches the terrace.", "surface": "Nb(110), with one Nb adatom as *NbBr, and 1 further Br on the terrace in each cell (0.8 per nm²). A learned potential relaxed 240 arrangements, and DFT 3 of the lowest that have just those ligands on the adatom, a further Br near it and a whole terrace. The lowest that kept those ligands and the terrace in DFT is used, and another form may be lower.", "series": [{"series": "A metal's adatom takes a ligand from the terrace and desorbs (the element that it takes: Br; the atoms of that element that it already has: 1; its other ligands, which are O atoms: 0; the atoms of that element on the cell's terrace: 1)", "what_changes": "the metal and its face", "here": "Nb on Nb(110)"}, {"series": "A metal's adatom takes a ligand from the terrace and desorbs (the metal and its face: Nb on Nb(110); the atoms of that element that it already has: 1; its other ligands, which are O atoms: 0; the atoms of that element on the cell's terrace: 1)", "what_changes": "the element that it takes", "here": "Br"}, {"series": "A metal's adatom takes a ligand from the terrace and desorbs (the metal and its face: Nb on Nb(110); the element that it takes: Br; its other ligands, which are O atoms: 0; the atoms of that element on the cell's terrace: 1)", "what_changes": "the atoms of that element that it already has", "here": 1}, {"series": "A metal's adatom takes a ligand from the terrace and desorbs (the metal and its face: Nb on Nb(110); the element that it takes: Br; the atoms of that element that it already has: 1; its other ligands, which are O atoms: 0)", "what_changes": "the atoms of that element on the cell's terrace", "here": 1}], "method": {"slab": "The slab was cut from the bulk crystal, with 4 atomic layers. The lowest 2 are held at the bulk's places. For this record DFT relaxed all but the 32 held atoms of the slab's 67 (Nb₆₅Br₂), in a periodic cell of 11.41 by 11.41 Å at 109° (1.23 nm²) that is 22.5 Å high.", "dft": "Plane-wave PAW DFT, with a cutoff of 510 eV (around which the plane waves fade out), a 3×3 mesh of k-points centred on Γ, Gaussian smearing of 0.2 eV and a dipole correction. Each gas is one molecule in a box, at the same cutoff. Structures were converged on r²SCAN+rVV10's own forces, to 0.03 eV/Å unless a doubt says otherwise, by our optimiser, in which a learned potential only chooses the next point. Each energy is then a single point with a search for lower electronic states, magnetic ones included. The values in rev-vdW-DF2 and RPBE are such single points on r²SCAN+rVV10's structures, and not those methods' own minima or saddles. RPBE has no dispersion term, so can put a state that dispersion binds, as it does a large adsorbed molecule, far too high.", "search": "Paths were searched with the potential PET-MAD (PET-MAD-S 1.6, learned from r²SCAN without spin), with D3(BJ) added. From 2 choices of reacting atoms it relaxed 95 poses with the bonds half made, tried to climb from 1 of them to saddles, and drove the bonds from 10 other starts, and found 11 paths, repeats included. The choices were of these sorts: with Br pulled along the terrace; with Br pulled off the terrace. 3 of the lowest paths were then tried in DFT. The record gives the lowest, preferring those without side reactions. Each saddle has a negative curvature in DFT, and was followed down on both sides. A lower path, or another reaction altogether, may exist. Beside those counts, a second search from 20 new starts, with another learned potential, offered DFT one further path. A further search with the first potential set a terrace's Br down all around the group, and pulled it in from 8 places where it came to rest. That gave no path, or none that looked clearly better, for DFT to follow. Lastly, a learned potential tried 56 hops, turns and uptakes, in search of a lower route, with any minima that the terrace's symmetry or an exchange of like atoms relates taken as one. That gave none.", "zero_point_terms": "They are harmonic, from the vibrations of 8 atoms at and around the reacting bonds, with all the others held.", "warnings": "The optimiser's points go through the program's interface for dynamics, which can warn of a trajectory's energy whenever the search jumps to an unrelated structure. A real change of electronic state at a given structure shows against its single point, and is then listed as a doubt."}, "known_errors": ["This sort of step hasn't been checked against measurements. In a related check of 14 measured bonds of H, O, Cl and I atoms to metals, r²SCAN+rVV10 overbound by a mean 12% (28% in the four with a halogen), where RPBE erred by 5%.", "In 25 such steps whose site and path were searched again, from other seeds and harder, the barrier moved by a mean 0.09 eV (16%). It fell by 0.1 to 0.2 eV in four, and rose by 0.1 to 0.5 eV in six. ", "Energies are electronic ones, extrapolated to no smearing, with no zero-point, thermal or entropy terms and no spin–orbit coupling. They hold for this slab and coverage, and the slab's size wasn't varied for this case.", "The adatom stands for one that a step edge, an ion or earlier etching has supplied, and the cost of making it isn't included. Real metals often etch through a thicker reacted layer, or as dimers and trimers, which weren't calculated."], "doubts": ["The leaving molecule has an open shell, for which semilocal DFT without spin–orbit coupling is less sure. That bears only on the energies to the gas."], "reacting_bonds": {"mechanism_searched": "The adatom binds one more Br, which may also stay bound to the terrace. The path ends at the adsorbed NbBr₂, if that has a minimum, and the desorption is then given only as an energy.", "bonds_to_form": ["Nb65–Br67"], "bonds_free_to_break_or_stay": ["Nb61–Br67", "Nb62–Br67", "Nb57–Br67", "Nb58–Br67"]}, "outcome": "One saddle was found on the path. The step's largest rise is from the surface before the step to the products apart. At the path's end the new ligand is on 3 terrace atoms.", "values": [{"quantity": "barrier", "definition": "The energy of the saddle less that of the surface before the step.", "eV": {"r²SCAN+rVV10": 0.41, "rev-vdW-DF2": 0.31, "RPBE": 0.29}, "agreement": "The slab's 2 methods with dispersion span 0.10 eV, or 24% of r²SCAN+rVV10's value.", "zero_point_term_to_add_eV": {"r²SCAN+rVV10": -0.01}}, {"quantity": "reverse barrier", "definition": "The energy of the saddle less that of the path's end.", "eV": {"r²SCAN+rVV10": 0.37, "rev-vdW-DF2": 0.3, "RPBE": 0.27}, "agreement": "The slab's 2 methods with dispersion span 0.07 eV, or 19% of r²SCAN+rVV10's value.", "zero_point_term_to_add_eV": {"r²SCAN+rVV10": -0.01}}, {"quantity": "largest rise", "definition": "Each method's own largest rise from one state to a later one, between the reactants and the products, among the states that it calculated. In r²SCAN+rVV10 it's from the surface before the step to the products apart.", "eV": {"r²SCAN+rVV10": 5.85, "rev-vdW-DF2": 5.77, "RPBE": 4.21}, "agreement": "The slab's 2 methods with dispersion span 0.08 eV, or 1% of r²SCAN+rVV10's value.", "zero_point_term_to_add_eV": {"r²SCAN+rVV10": -0.04}}, {"quantity": "reaction energy", "definition": "The energy of the products apart less that of the surface before the step. It's negative where the step releases energy. The surface after was relaxed from this path's end, and may not be in its lowest form.", "eV": {"r²SCAN+rVV10": 5.85, "rev-vdW-DF2": 5.77, "RPBE": 4.21}, "agreement": "The slab's 2 methods with dispersion agree on the sign, and span 0.08 eV, or 1% of r²SCAN+rVV10's value. RPBE, without dispersion, has the same sign as r²SCAN+rVV10.", "zero_point_term_to_add_eV": {"r²SCAN+rVV10": -0.04}}, {"quantity": "reaction energy before anything leaves", "definition": "The energy of the path's end less that of the surface before the step. The path's end may not be the adsorbed product's lowest form.", "eV": {"r²SCAN+rVV10": 0.04, "rev-vdW-DF2": 0.01, "RPBE": 0.02}, "agreement": "The slab's 2 methods with dispersion agree on the sign, and span 0.03 eV.", "zero_point_term_to_add_eV": {"r²SCAN+rVV10": 0.0}}, {"quantity": "desorption energy of what leaves", "definition": "The energy of the products apart less that of the path's end. It includes the surface's relaxation afterwards, and no barrier to it was searched for. The path's end may not be the adsorbed product's lowest form.", "eV": {"r²SCAN+rVV10": 5.81, "rev-vdW-DF2": 5.76, "RPBE": 4.19}, "agreement": "The slab's 2 methods with dispersion agree on the sign, and span 0.05 eV, or 1% of r²SCAN+rVV10's value. RPBE, without dispersion, has the same sign as r²SCAN+rVV10.", "zero_point_term_to_add_eV": {"r²SCAN+rVV10": -0.04}}], "rate_constants": {"about": "log₁₀ of rates in s⁻¹ over one saddle at one site, by harmonic transition-state theory. Each takes its method's energies, and r²SCAN+rVV10's quantum vibrations of the atoms that the zero-point terms cover, with those under 50 cm⁻¹ raised to that. The spread is that of the methods with dispersion. It isn't the whole error, since tunnelling, other paths, anharmonic motion and the other atoms' entropy are left out. None is given where a barrier is too low for the theory, or from a molecule that the method binds by under 3kT. They haven't been checked against measurements, and aren't rates of growth or etching.", "tables": [{"of": "From the surface before the step over the saddle. The products lie above this saddle, so the whole step can be far slower.", "rates": [{"celsius": 25, "log10_per_second": {"r²SCAN+rVV10": 5.8, "rev-vdW-DF2": 7.5, "RPBE": 7.9}, "spread_in_decades": 1.7}, {"celsius": 250, "log10_per_second": {"r²SCAN+rVV10": 8.8, "rev-vdW-DF2": 9.8, "RPBE": 10.0}, "spread_in_decades": 1.0}, {"celsius": 600, "log10_per_second": {"r²SCAN+rVV10": 10.4, "rev-vdW-DF2": 11.0, "RPBE": 11.1}, "spread_in_decades": 0.6}]}, {"of": "Backwards from the path's end over the saddle.", "rates": [{"celsius": 25, "log10_per_second": {"r²SCAN+rVV10": 6.6, "rev-vdW-DF2": 7.7, "RPBE": 8.3}, "spread_in_decades": 1.1}, {"celsius": 250, "log10_per_second": {"r²SCAN+rVV10": 9.3, "rev-vdW-DF2": 9.9, "RPBE": 10.3}, "spread_in_decades": 0.6}, {"celsius": 600, "log10_per_second": {"r²SCAN+rVV10": 10.7, "rev-vdW-DF2": 11.1, "RPBE": 11.3}, "spread_in_decades": 0.4}]}]}, "notes": ["A separate search found no form of the adsorbed product that lies more than 0.05 eV below the path's end in r²SCAN+rVV10.", "In rev-vdW-DF2 the atoms' moments differ much from r²SCAN+rVV10's in the surface before the step.", "In RPBE the atoms' moments differ much from r²SCAN+rVV10's in the surface before the step."], "states": {"about": "All of these are r²SCAN+rVV10's, unless a key names another method. An atom's number is its place in the cell, and a bonded neighbour is any atom within about 1.3 times the sum of the covalent radii, which at a saddle can be a mere contact. Energies count from the surface before the step, with any arriving gas far away. An imaginary wavenumber is from DFT's curvature along a direction that the optimiser's model gave, so its size is a lower limit. Atoms' moments are Hirshfeld's. Where a molecule has no bound empty level, its LUMO is a state of its box. A d band's centre is taken from 10 eV below the Fermi level to 5 eV above. The dipole is the whole cell's, and is positive where its positive end is on top.", "in_order": [{"state": "the surface before the step", "is": "a minimum", "energy_eV": 0.0, "lengths_Å": {"Nb65–Br67": 4.49, "Nb61–Br67": 2.99, "Nb62–Br67": 2.67, "Nb57–Br67": 2.66, "Nb58–Br67": 3.17}, "bonded_neighbours_Å": {"Nb57": "10 Nb at 2.63 to 3.53, Br67 2.66", "Nb58": "10 Nb at 2.78 to 3.30, Br67 3.17", "Nb61": "11 Nb at 2.79 to 3.39, Br67 2.99", "Nb62": "10 Nb at 2.66 to 3.53, Br67 2.67", "Nb65": "Nb49 2.44, Nb64 2.66, Nb61 2.79, Nb52 3.17, Br66 2.79", "Br67": "Nb57 2.66, Nb62 2.67, Nb61 2.99, Nb58 3.17"}, "bader_charges_e": {"Nb57": 0.07, "Nb58": 0.03, "Nb61": 0.18, "Nb62": 0.06, "Nb65": 0.1, "Br67": -0.68}, "moments_muB": {"cell": 0.57, "Nb57": -0.01, "Nb58": -0.02, "Nb61": 0.04, "Nb62": -0.01, "Nb65": 0.75, "Br67": 0.0}, "work_function_eV": 4.04, "d_band_centres_from_the_fermi_level_eV": {"Nb57": 0.59, "Nb58": 0.67, "Nb61": 0.67, "Nb62": 0.6, "Nb65": 0.55}, "dipole_e_Å": 0.45}, {"state": "the path's start", "is": "a minimum", "energy_eV": 0.0, "lengths_Å": {"Nb65–Br67": 4.51, "Nb61–Br67": 2.99, "Nb62–Br67": 2.67, "Nb57–Br67": 2.66, "Nb58–Br67": 3.17}}, {"state": "the saddle", "is": "a saddle", "energy_eV": 0.41, "lengths_Å": {"Nb65–Br67": 2.97, "Nb61–Br67": 2.7, "Nb62–Br67": 2.88, "Nb57–Br67": 3.29, "Nb58–Br67": 4.27}, "angles_deg": {"Nb61–Br67–Nb65": 54, "Nb62–Br67–Nb65": 110, "Nb57–Br67–Nb65": 103, "Nb58–Br67–Nb65": 137}, "imaginary_wavenumber_per_cm": 54, "bonded_neighbours_Å": {"Nb57": "10 Nb at 2.65 to 3.40", "Nb58": "10 Nb at 2.76 to 3.33", "Nb61": "11 Nb at 2.60 to 3.35, Br67 2.70", "Nb62": "10 Nb at 2.69 to 3.38, Br67 2.88", "Nb65": "Nb61 2.60, Nb64 2.60, Nb49 2.60, Nb52 3.54, Br66 2.81, Br67 2.97", "Br67": "Nb61 2.70, Nb62 2.88, Nb65 2.97"}, "bader_charges_e": {"Nb57": -0.03, "Nb58": -0.1, "Nb61": 0.21, "Nb62": 0.05, "Nb65": 0.32, "Br67": -0.69}, "work_function_eV": 4.16, "dipole_e_Å": 0.38}, {"state": "the path's end", "is": "a minimum", "energy_eV": 0.04, "lengths_Å": {"Nb65–Br67": 2.8, "Nb61–Br67": 2.78, "Nb62–Br67": 2.89, "Nb57–Br67": 4.38, "Nb58–Br67": 4.97}, "bonded_neighbours_Å": {"Nb57": "10 Nb at 2.62 to 3.35", "Nb58": "10 Nb at 2.78 to 3.32", "Nb61": "11 Nb at 2.75 to 3.41, Br67 2.78", "Nb62": "10 Nb at 2.73 to 3.34, Br67 2.89", "Nb65": "Nb49 2.46, Nb64 2.72, Nb61 2.75, Nb52 3.39, Br66 2.74, Br67 2.80", "Br67": "Nb61 2.78, Nb65 2.80, Nb50 2.80, Nb62 2.89"}, "bader_charges_e": {"Nb57": -0.13, "Nb58": -0.12, "Nb61": 0.18, "Nb62": 0.04, "Nb65": 0.35, "Br67": -0.7}, "moments_muB": {"cell": 0.35, "Nb57": -0.01, "Nb58": 0.0, "Nb61": -0.02, "Nb62": 0.0, "Nb65": 0.45, "Br67": 0.01}, "work_function_eV": 4.09, "dipole_e_Å": 0.42, "other_bonds_since_the_reactants": "Nb50–Br67 formed"}, {"state": "the surface after the step", "is": "a minimum", "bonded_neighbours_Å": {"Nb57": "10 Nb at 2.77 to 3.29", "Nb58": "10 Nb at 2.78 to 3.30", "Nb61": "10 Nb at 2.77 to 3.29", "Nb62": "10 Nb at 2.77 to 3.29"}, "bader_charges_e": {"Nb57": -0.11, "Nb58": -0.11, "Nb61": -0.11, "Nb62": -0.11}, "work_function_eV": 4.67, "dipole_e_Å": 0.04}, {"state": "the leaving gas", "is": "a molecule of NbBr₂", "lengths_Å": {"Nb65–Br67": 2.44}, "bonded_neighbours_Å": {"Nb65": "Br67 2.44, Br66 2.44", "Br67": "Nb65 2.44"}, "bader_charges_e": {"Nb65": 1.15, "Br67": -0.58}, "moments_muB": {"molecule": 3.0, "Nb65": 3.0}, "homo_lumo_gap_eV": {"r²SCAN+rVV10": 1.53}}]}, "structures": {"about": "Positions in Å of the reacting groups and the atoms that hold them, with the vacuum along +z. The minima and saddles are r²SCAN+rVV10's. The slab is periodic in its plane, so two bonded atoms may be printed a cell apart.", "the path's start": "Nb49 3.86 5.41 12.75; Nb50 2.83 8.10 12.92; Nb52 4.90 2.67 12.98; Nb57 -2.06 5.34 12.96; Nb58 -2.94 8.13 12.95; Nb61 0.94 5.39 13.03; Nb62 0.00 8.20 12.96; Nb63 2.85 -0.07 12.93; Nb64 1.89 2.74 12.91; Nb65 2.91 4.37 14.74; Br66 3.42 1.64 15.05; Br67 -0.95 6.70 14.95", "the saddle": "Nb49 3.83 5.40 12.82; Nb50 2.88 8.07 12.93; Nb52 4.89 2.69 12.99; Nb57 -2.05 5.45 12.97; Nb58 -2.92 8.16 12.90; Nb61 0.91 5.36 12.84; Nb62 -0.07 8.17 13.01; Nb63 2.87 -0.05 12.97; Nb64 1.86 2.73 12.88; Nb65 2.39 4.45 14.77; Br66 3.35 1.83 15.08; Br67 0.16 6.36 15.23", "the path's end": "Nb49 3.88 5.40 12.72; Nb50 2.88 8.10 13.02; Nb52 4.93 2.66 12.98; Nb57 -2.05 5.44 12.92; Nb58 -2.90 8.14 12.92; Nb61 0.85 5.35 12.95; Nb62 -0.11 8.16 12.97; Nb63 2.83 0.00 12.97; Nb64 1.85 2.78 12.91; Nb65 2.77 4.57 14.75; Br66 3.37 1.92 15.10; Br67 1.40 6.99 15.13"}, "run_times": ["search for an adatom's site with the learned potential PET-MAD and D3(BJ), 2 runs (67 atoms): 417 to 465 s each on 16 vCPUs (AMD EPYC).", "r²SCAN+rVV10 relaxation, with the learned potential PET-MAD choosing the steps, 4 runs (64 to 67 atoms): 189 to 298 s each on 16 vCPUs (AMD EPYC).", "r²SCAN+rVV10 single point, with a search for lower electronic states, 4 runs (64 to 67 atoms): 977 to 1,714 s each on 16 vCPUs (AMD EPYC).", "r²SCAN+rVV10 relaxations of a molecule in the DFT code, from several shapes and spins (3 atoms): 1,539 s on 8 vCPUs (AMD EPYC).", "search for the step's paths with the learned potential PET-MAD and D3(BJ) (67 atoms): 696 s on 16 vCPUs (AMD EPYC).", "starts for a second search with the learned potential PET-MAD and D3(BJ) (67 atoms): 281 s on 8 vCPUs (AMD EPYC).", "searches for saddles and their ends with a learned potential, and not DFT, 6 runs (67 atoms): 7 to 33 s each on one shared H100.", "single points on a second search's paths with the learned potential PET-MAD and D3(BJ) (67 atoms): 75 s on 4 vCPUs (AMD EPYC).", "r²SCAN+rVV10 relaxation, with the learned potential PET-MAD choosing the steps, 4 runs (67 atoms): 360 to 864 s each on 32 vCPUs (AMD EPYC, Intel Xeon).", "r²SCAN+rVV10 single point, with a search for lower electronic states, 7 runs (67 atoms): 271 to 684 s each on 32 vCPUs (AMD EPYC).", "r²SCAN+rVV10 search for saddles and their ends in the DFT code, with the learned potential PET-MAD choosing the steps (67 atoms): 2,916 s on 32 vCPUs (AMD EPYC).", "r²SCAN+rVV10 relaxation of a molecule in the DFT code, with the learned potential PET-MAD choosing the steps, 2 runs (3 atoms): 60 to 77 s each on 8 vCPUs (AMD EPYC, Intel Xeon).", "r²SCAN+rVV10 single point of a molecule in the DFT code, with a search for lower electronic states, 2 runs (3 atoms): 46 to 48 s each on 8 vCPUs (AMD EPYC, Intel Xeon).", "rev-vdW-DF2 single point of a molecule in the DFT code, with a search for lower electronic states (3 atoms): 19 s on 8 vCPUs (AMD EPYC).", "RPBE single point of a molecule in the DFT code, with a search for lower electronic states (3 atoms): 11 s on 8 vCPUs (AMD EPYC).", "rev-vdW-DF2 single point, with a search for lower electronic states, 2 runs (67 atoms): 155 to 225 s each on 32 vCPUs (AMD EPYC).", "RPBE single point, with a search for lower electronic states, 2 runs (67 atoms): 189 to 198 s each on 32 vCPUs (AMD EPYC).", "rev-vdW-DF2 single points on 3 structures in the DFT code, with a search for lower electronic states (67 atoms): 571 s on 32 vCPUs (Intel Xeon).", "RPBE single points on 3 structures in the DFT code, with a search for lower electronic states (67 atoms): 485 s on 32 vCPUs (AMD EPYC).", "r²SCAN+rVV10 force constants by finite differences in the DFT code, 2 runs (64 to 67 atoms): 976 to 1,663 s each on 16 vCPUs (AMD EPYC).", "r²SCAN+rVV10 force constants by finite differences in the DFT code, 2 runs (67 atoms): 1,358 to 1,492 s each on 32 vCPUs (AMD EPYC).", "r²SCAN+rVV10 force constants by finite differences in the DFT code (3 atoms): 161 s on 8 vCPUs (AMD EPYC).", "search for paths from an adatom's other sides with the learned potential PET-MAD and D3(BJ) (67 atoms): 475 s on 16 vCPUs (AMD EPYC).", "relaxations with a learned potential, and not DFT (67 atoms): 1 s on one shared H100."]}